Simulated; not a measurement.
{"material": "amorphous Si₅₈C₁₉H₁₆O₇ at 2.481 g/cm³", "nominal_atomic_percent": {"C": 19.0, "H": 16.0, "O": 7.0, "Si": 58.0}, "how_its_cells_were_made": "Learned potentials (NEPs) cooled 6 melts of about 114 atoms (starting temperature 3300 to 3500 K) at 7.2 to 29 K/ps, at the stated density. Of several coolings of each, the amorphous one of lowest energy was annealed by the learned potential PET-MAD. The amorphous ones were 2 from NEP89 and 2 from the NEP fitted to PBEsol. VASP, in r²SCAN+rVV10 without spin, then relaxed each glass's atoms at 0 K. Springs hindered gas molecules from forming while it was hot, and O from bonding to C or H. The density is an input. So fast a quench leaves far more dangling bonds than a real film has, and the composition may really crystallise or unmix.", "cell": "Number 3 of 4. One cell's values scatter about the glass's.", "atoms_in_the_cell": {"C": 22, "H": 18, "O": 8, "Si": 66}, "structure": {"method": "A learned potential's quench, last relaxed in r²SCAN+rVV10 by our DFT code.", "cubic_cell_side_angstrom": 11.486, "positions_angstrom": {"C": [[4.5, 9.29, 6.34], [7.4, 9.87, 5.67], [10.45, 0.47, 5.52], [1.08, 8.33, 4.28], [3.5, 9.63, 2.61], [10.43, 10.45, 5.22], [1.96, 9.24, 6.8], [3.44, 1.33, 5.6], [0.29, 0.78, 6.3], [3.21, 9.19, 5.9], [10.78, 9.99, 9.78], [4.39, 0.5, 4.67], [10.62, 11.25, 10.59], [10.9, 10.23, 8.27], [1.72, 0.23, 0.82], [1.49, 8.62, 0.33], [10.9, 10.15, 2.28], [1.53, 11.35, 3.79], [5.89, 8.08, 3.7], [4.22, 10.29, 11.41], [0.03, 2.49, 11.0], [11.21, 1.88, 2.61]], "H": [[4.31, 6.15, 2.38], [10.18, 11.02, 0.08], [10.7, 9.27, 7.79], [10.09, 10.89, 7.96], [4.56, 9.35, 10.97], [9.88, 9.4, 9.93], [3.95, 10.92, 10.56], [10.58, 2.16, 8.39], [3.57, 1.01, 6.63], [9.89, 0.41, 10.09], [2.69, 5.17, 4.69], [3.69, 2.4, 5.59], [9.61, 0.7, 6.2], [5.64, 11.35, 2.14], [6.99, 10.87, 5.48], [7.81, 9.88, 6.67], [4.74, 11.13, 5.25], [10.57, 9.9, 6.15]], "O": [[7.86, 9.09, 10.74], [3.59, 9.59, 8.96], [7.92, 10.78, 8.74], [7.39, 1.23, 7.12], [8.59, 8.43, 8.26], [6.08, 8.88, 8.75], [5.4, 11.34, 8.2], [6.94, 1.44, 9.7]], "Si": [[8.88, 9.59, 4.57], [2.65, 10.02, 0.9], [2.23, 5.6, 6.06], [1.08, 7.74, 6.03], [9.98, 3.74, 5.19], [7.4, 9.38, 0.84], [6.21, 5.6, 0.07], [2.88, 8.59, 4.06], [0.68, 0.76, 10.81], [1.97, 0.89, 8.87], [6.89, 0.46, 8.43], [4.9, 1.87, 0.08], [0.98, 10.83, 7.38], [7.35, 6.82, 3.43], [8.94, 10.34, 2.39], [6.16, 3.59, 1.23], [8.0, 0.99, 2.96], [11.3, 4.96, 3.79], [0.25, 4.48, 6.79], [2.89, 3.51, 2.43], [11.03, 5.04, 1.51], [6.01, 8.66, 5.46], [2.67, 6.44, 9.11], [0.52, 0.24, 2.23], [1.0, 2.96, 3.62], [8.22, 2.46, 1.11], [10.31, 3.19, 9.69], [7.68, 5.54, 7.87], [3.13, 1.37, 1.47], [5.23, 8.92, 2.18], [10.87, 6.77, 9.91], [11.4, 8.5, 1.43], [4.58, 7.02, 0.94], [4.99, 3.48, 8.15], [0.28, 9.98, 4.03], [0.66, 5.07, 9.04], [1.83, 5.0, 0.93], [3.55, 2.41, 9.69], [6.0, 6.52, 6.55], [4.9, 9.78, 8.07], [8.01, 2.58, 10.25], [7.75, 7.0, 1.14], [9.41, 7.36, 4.42], [0.52, 2.19, 7.52], [5.12, 3.53, 3.29], [7.6, 9.26, 9.18], [2.51, 7.02, 11.47], [10.54, 6.67, 6.34], [6.65, 4.43, 9.57], [4.09, 5.54, 7.49], [4.47, 6.83, 3.87], [7.9, 4.19, 6.02], [1.56, 3.6, 10.6], [1.61, 1.22, 5.05], [10.56, 2.85, 1.13], [0.02, 7.19, 3.33], [9.98, 6.86, 0.53], [5.91, 1.57, 4.27], [9.37, 6.99, 8.22], [3.34, 11.37, 3.26], [6.5, 2.44, 6.41], [5.75, 11.17, 0.64], [9.97, 1.69, 4.06], [6.25, 5.14, 4.58], [2.32, 8.64, 8.54], [0.64, 8.75, 10.12]]}}, "density": {"method": "It's an input.", "g_per_cm3": 2.48}, "pressure": {"method": "The static pressure at that density, in r²SCAN+rVV10 by our DFT code.", "known_error": "It was within 1.5 GPa of VASP's in 19 films. It depends on the quench, and isn't a prediction of a deposited film's stress.", "gpa": 3.7}, "thermal_conductivity": {"method": "Calculated by the harmonic theory of Allen and Feldman, in r²SCAN+rVV10 without spin, by our plane-wave PAW DFT code. That relaxed the cell's atoms again at its volume, to 0.003 eV/Å, and found its force constants by perturbation theory, at 500 eV and the k-point (¼, ¼, ¼). They were interpolated to 4×4×4 wavevectors. The long-ranged forces of the Born charges are left out in this cell, where the filled and empty levels at that k-point, which may be a defect's, lie within 0.5 eV, and the levels there are smeared by 0.05 eV. A mode's diffusivity sums its couplings to the others by the heat flux, and we gave that sum's delta function a Gaussian's standard deviation of 1.3 meV, which is four spacings of the lower half of the modes. The modes have Bose–Einstein statistics, and the structure is frozen at every temperature. Anharmonicity, the long free paths of sound waves, any electrons' heat and a film's interfaces are left out.", "known_error": "It failed its check, and can read far too low. For 17 films of silicon nitride, silicon and carbon at room temperature, it gave a median 0.7 of the measured value, and 0.4 to 1.0 for eight in ten. It told them apart no better than one constant does. Hydrogenated silicon came out at a third of the measured value, and a bulk diamond-like carbon at under a tenth. Three carbon films read 0.8 to 1.5 at room temperature, and 0.4 to 0.9 at 100 K.", "cautions": ["Some of these results are doubtful; see the notes after them."], "at_300_k_w_per_m_k": 0.752, "along_x_y_and_z_at_300_k_w_per_m_k": [0.738, 0.754, 0.764], "by_temperature_w_per_m_k": {"100 K": 0.407, "150 K": 0.561, "200 K": 0.655, "250 K": 0.713, "300 K": 0.752, "400 K": 0.797, "500 K": 0.82, "600 K": 0.834}, "notes_on_the_results": {"cautions": ["In this cell, halving or doubling the Gaussian changes the value at 100 K by 13%."]}}, "notes_on_the_results": {"remarks": ["2 of the 6 melts ended with crystallites or stacked layers, and are left out."]}, "run_times": ["r²SCAN+rVV10 relaxation, perturbation theory and Allen–Feldman sums in our DFT code (114 atoms): 692 s on 16 vCPUs (AMD EPYC)."]}